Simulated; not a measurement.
{"material": "Au(001) on TiSi(110) (FeB structure)", "family": "metal films on silicides and a germanide", "design": {"metal": "Au(001)", "substrate": "TiSi(110)"}, "interface": "Au(001) on TiSi(110) (FeB structure)", "metal_structure": "fcc", "model": "A clean film on a clean face, at 0 K. It is strained to a common cell with at least six of its atoms to a layer, and never to a smaller one or a multiple of that, even where the two lattices match, so it usually meets the face at many different sites. The work of adhesion is the work to part them, or twice the metal's surface energy if that is less. The contact angle follows from it by the Young–Dupré equation.", "method": "r²SCAN+rVV10 with PAW at 450 eV, in the DFT code. The learned potential PET-MAD searched for the face's reconstruction and the film's placing, and DFT relaxed the lowest that it found, with the ceramic's lower half held and the film's outer layers rigid. There is no dipole correction. Each material's crystal and surface energy, and an insulator's band edges, were calculated once beforehand, and aren't among this design's timed runs.", "check_against_measurements": {"summary": "No measurement of wetting was found for these crystals, so the values are unchecked. On insulating oxides and halides, the same method's changes were 0.73 J/m² off, against 0.84 for predicting none.", "properties": {}}, "caution": "Some of these results are doubtful; see the notes after them.", "work_of_adhesion_J_per_m2": 2.57, "work_to_part_J_per_m2": 2.57, "work_to_part_before_sides_relax_J_per_m2": 3.11, "work_to_part_by_PET_MAD_J_per_m2": 2.14, "given_back_as_sides_relax_J_per_m2": {"film": 0.38, "ceramic": 0.17}, "contact_angle_degrees": 33, "metal_surface_energy_J_per_m2": 1.39, "ceramic_surface_energy_mean_of_both_faces_J_per_m2": 2.13, "first_layer_above_highest_ceramic_atom_angstrom": 1.5, "first_layer_to_nearest_ceramic_atom": {"Au–Ti": {"least_angstrom": 2.57, "mean_angstrom": 2.79, "film_atoms": 13, "film_atoms_near_the_least": 10, "near_means_within_angstrom": 0.35}, "Au–Si": {"least_angstrom": 2.38, "mean_angstrom": 2.57, "film_atoms": 13, "film_atoms_near_the_least": 12, "near_means_within_angstrom": 0.35}}, "in_the_top_angstrom_of_a_cell_of_the_bare_face": "2 Ti and 2 Si", "area_angstrom2": 111.1, "film_principal_strains": [0.0436, -0.0256], "angle_as_laid_between_film_shortest_in_plane_bond_and_face_shortest_repeat_degrees": 36.7, "k_mesh": [3, 2, 1], "crystals": ["TiSi is indexed in Pnma, with a = 6.490 Å, b = 3.627 Å, c = 4.982 Å, as DFT relaxed it. It started from the Materials Project's entry mp-7092, which PET-MAD relaxed first."], "structure_relaxed_by_PET_MAD": {"cell_angstrom": [[-7.435, 4.982, 0.0], [-7.435, -9.964, 0.0], [0.0, 0.0, 27.636]], "elements": ["Ti", "Ti", "Ti", "Si", "Si", "Si", "Si", "Si", "Si", "Ti", "Ti", "Ti", "Ti", "Ti", "Ti", "Si", "Si", "Si", "Si", "Si", "Si", "Ti", "Ti", "Ti", "Ti", "Ti", "Ti", "Si", "Si", "Si", "Si", "Si", "Si", "Ti", "Ti", "Ti", "Ti", "Ti", "Ti", "Si", "Si", "Si", "Si", "Si", "Si", "Ti", "Ti", "Ti", "Ti", "Ti", "Ti", "Si", "Si", "Si", "Si", "Si", "Si", "Ti", "Ti", "Ti", "Ti", "Ti", "Ti", "Si", "Si", "Si", "Si", "Si", "Si", "Ti", "Ti", "Ti", "Au", "Au", "Au", "Au", "Au", "Au", "Au", "Au", "Au", "Au", "Au", "Au", "Au", "Au", "Au", "Au", "Au", "Au", "Au", "Au", "Au", "Au", "Au", "Au", "Au", "Au", "Au", "Au", "Au", "Au", "Au", "Au", "Au", "Au", "Au", "Au", "Au", "Au", "Au", "Au", "Au", "Au", "Au", "Au", "Au", "Au", "Au", "Au", "Au", "Au", "Au", "Au"], "positions_angstrom": [[-11.619, -4.445, 5.5], [-4.183, 0.537, 5.5], [-4.183, -4.445, 5.5], [-10.778, -1.948, 5.557], [-10.778, -6.93, 5.557], [-3.343, -1.948, 5.557], [-14.07, -4.239, 5.789], [-6.635, 0.743, 5.789], [-6.635, -4.239, 5.789], [-5.826, -6.839, 6.436], [-5.826, 3.125, 6.436], [-5.826, -1.857, 6.436], [-8.749, -3.104, 6.877], [-8.749, -8.086, 6.877], [-8.749, 1.878, 6.877], [-8.023, -0.672, 7.066], [-8.023, -5.654, 7.066], [-0.588, -0.672, 7.066], [-11.188, -3.157, 7.554], [-3.753, 1.825, 7.554], [-3.753, -3.157, 7.554], [-10.446, -0.61, 7.901], [-10.446, -5.592, 7.901], [-3.01, -0.61, 7.901], [-13.323, -4.337, 8.375], [-5.887, 0.645, 8.375], [-5.887, -4.337, 8.375], [-5.128, -6.729, 8.849], [-5.128, 3.234, 8.849], [-5.128, -1.748, 8.849], [-8.335, -4.26, 9.093], [-8.335, -9.242, 9.093], [-8.335, 0.722, 9.093], [-7.588, -1.851, 9.51], [-7.588, -6.833, 9.51], [-7.588, 3.131, 9.51], [-10.448, -3.122, 10.005], [-3.013, 1.862, 10.031], [-3.011, -3.109, 10.021], [-9.732, -0.668, 10.352], [-9.72, -5.673, 10.391], [-2.286, -0.676, 10.416], [-12.904, -3.237, 10.674], [-5.47, 1.756, 10.687], [-5.461, -3.244, 10.662], [-4.708, -5.632, 11.124], [-12.154, -5.629, 11.152], [-4.724, -0.645, 11.146], [-7.576, -4.386, 11.538], [-7.605, -9.333, 11.564], [-7.585, 0.608, 11.548], [-6.821, -6.809, 12.011], [-6.892, 3.172, 11.972], [-6.843, -1.849, 11.964], [-9.998, -4.287, 12.371], [-2.61, 0.719, 12.419], [-9.983, 0.714, 12.377], [-9.284, -1.868, 12.463], [-9.257, -6.795, 12.628], [-1.907, -1.796, 12.686], [-12.22, -3.167, 13.136], [-4.862, 1.85, 13.183], [-4.793, -3.161, 13.103], [-11.32, -0.768, 13.604], [-11.337, -5.751, 13.674], [-4.077, -0.698, 13.691], [-7.583, -8.206, 13.947], [-7.474, 1.854, 13.912], [-7.442, -3.296, 13.916], [-6.343, -5.679, 14.184], [-13.816, -5.506, 14.026], [-6.62, -0.631, 14.098], [-23.657, -10.006, 15.216], [-20.535, -8.424, 15.75], [-17.901, -7.019, 15.437], [-15.839, -4.963, 15.745], [-20.918, -12.884, 15.801], [-18.945, -10.738, 16.021], [-16.215, -9.138, 15.826], [-13.859, -7.236, 15.996], [-19.119, -15.056, 15.952], [-16.676, -11.998, 15.115], [-21.9, -6.163, 16.6], [-19.532, -4.482, 15.804], [-24.896, -12.561, 15.273], [-24.562, -10.307, 17.923], [-22.408, -8.495, 18.009], [-19.718, -6.447, 18.026], [-17.65, -4.466, 17.924], [-22.948, -12.612, 17.863], [-20.803, -10.763, 17.984], [-18.291, -8.783, 17.913], [-16.117, -6.836, 17.896], [-21.21, -14.929, 17.98], [-18.941, -13.03, 17.937], [-16.793, -11.168, 18.017], [-14.241, -8.987, 18.174], [-11.874, -7.201, 17.96], [-22.594, -10.477, 20.086], [-20.307, -8.561, 20.086], [-18.019, -6.645, 20.086], [-15.731, -4.729, 20.086], [-20.879, -12.777, 20.086], [-18.591, -10.86, 20.086], [-16.303, -8.944, 20.086], [-14.015, -7.028, 20.086], [-19.163, -15.076, 20.086], [-16.875, -13.16, 20.086], [-22.022, -6.262, 20.086], [-19.735, -4.346, 20.086], [-24.882, -12.393, 20.086], [-24.596, -10.286, 22.136], [-22.308, -8.37, 22.136], [-20.021, -6.454, 22.136], [-17.733, -4.538, 22.136], [-22.88, -12.585, 22.136], [-20.593, -10.669, 22.136], [-18.305, -8.753, 22.136], [-16.017, -6.837, 22.136], [-21.165, -14.884, 22.136], [-18.877, -12.968, 22.136], [-16.589, -11.052, 22.136], [-14.301, -9.136, 22.136], [-12.014, -7.22, 22.136]]}, "structure_relaxed_by_DFT": {"cell_angstrom": [[-7.435, 4.982, 0.0], [-7.435, -9.964, 0.0], [0.0, 0.0, 27.636]], "elements": ["Ti", "Ti", "Ti", "Si", "Si", "Si", "Si", "Si", "Si", "Ti", "Ti", "Ti", "Ti", "Ti", "Ti", "Si", "Si", "Si", "Si", "Si", "Si", "Ti", "Ti", "Ti", "Ti", "Ti", "Ti", "Si", "Si", "Si", "Si", "Si", "Si", "Ti", "Ti", "Ti", "Ti", "Ti", "Ti", "Si", "Si", "Si", "Si", "Si", "Si", "Ti", "Ti", "Ti", "Ti", "Ti", "Ti", "Si", "Si", "Si", "Si", "Si", "Si", "Ti", "Ti", "Ti", "Ti", "Ti", "Ti", "Si", "Si", "Si", "Si", "Si", "Si", "Ti", "Ti", "Ti", "Au", "Au", "Au", "Au", "Au", "Au", "Au", "Au", "Au", "Au", "Au", "Au", "Au", "Au", "Au", "Au", "Au", "Au", "Au", "Au", "Au", "Au", "Au", "Au", "Au", "Au", "Au", "Au", "Au", "Au", "Au", "Au", "Au", "Au", "Au", "Au", "Au", "Au", "Au", "Au", "Au", "Au", "Au", "Au", "Au", "Au", "Au", "Au", "Au", "Au", "Au", "Au"], "positions_angstrom": [[-11.619, -4.445, 5.5], [-4.183, 0.537, 5.5], [-4.183, -4.445, 5.5], [-10.778, -1.948, 5.557], [-10.778, -6.93, 5.557], [-3.343, -1.948, 5.557], [-14.07, -4.239, 5.789], [-6.635, 0.743, 5.789], [-6.635, -4.239, 5.789], [-5.826, -6.839, 6.436], [-5.826, 3.125, 6.436], [-5.826, -1.857, 6.436], [-8.749, -3.104, 6.877], [-8.749, -8.086, 6.877], [-8.749, 1.878, 6.877], [-8.023, -0.672, 7.066], [-8.023, -5.654, 7.066], [-0.588, -0.672, 7.066], [-11.188, -3.157, 7.554], [-3.753, 1.825, 7.554], [-3.753, -3.157, 7.554], [-10.446, -0.61, 7.901], [-10.446, -5.592, 7.901], [-3.01, -0.61, 7.901], [-13.323, -4.337, 8.375], [-5.887, 0.645, 8.375], [-5.887, -4.337, 8.375], [-5.128, -6.729, 8.849], [-5.128, 3.234, 8.849], [-5.128, -1.748, 8.849], [-8.335, -4.26, 9.093], [-8.335, -9.242, 9.093], [-8.335, 0.722, 9.093], [-7.588, -1.851, 9.51], [-7.588, -6.833, 9.51], [-7.588, 3.131, 9.51], [-10.463, -3.122, 9.994], [-3.021, 1.86, 10.004], [-3.017, -3.115, 10.0], [-9.73, -0.673, 10.352], [-9.722, -5.67, 10.383], [-2.286, -0.682, 10.407], [-12.929, -3.223, 10.678], [-5.482, 1.76, 10.681], [-5.474, -3.238, 10.665], [-4.732, -5.63, 11.111], [-12.176, -5.622, 11.129], [-4.744, -0.647, 11.133], [-7.586, -4.39, 11.549], [-7.615, -9.338, 11.575], [-7.588, 0.592, 11.554], [-6.839, -6.807, 12.024], [-6.886, 3.165, 11.97], [-6.847, -1.855, 11.965], [-10.021, -4.277, 12.361], [-2.621, 0.728, 12.376], [-9.998, 0.71, 12.363], [-9.288, -1.875, 12.463], [-9.279, -6.806, 12.578], [-1.896, -1.816, 12.643], [-12.243, -3.169, 13.148], [-4.844, 1.865, 13.171], [-4.784, -3.148, 13.112], [-11.326, -0.769, 13.567], [-11.328, -5.758, 13.635], [-4.02, -0.697, 13.657], [-7.663, -8.236, 13.96], [-7.487, 1.822, 13.897], [-7.377, -3.265, 13.911], [-6.36, -5.682, 14.209], [-13.817, -5.494, 14.021], [-6.547, -0.617, 14.089], [-23.526, -9.862, 15.405], [-20.409, -8.455, 15.768], [-17.824, -7.042, 15.359], [-15.868, -4.936, 15.733], [-20.87, -12.908, 15.747], [-18.886, -10.81, 15.951], [-16.223, -9.22, 15.766], [-13.898, -7.25, 15.947], [-19.059, -15.055, 15.898], [-16.612, -12.011, 15.091], [-21.84, -6.208, 16.547], [-19.43, -4.396, 15.706], [-24.752, -12.401, 15.28], [-24.592, -10.332, 17.923], [-22.425, -8.536, 17.884], [-19.584, -6.383, 17.82], [-17.619, -4.402, 17.862], [-22.911, -12.587, 17.756], [-20.774, -10.748, 17.876], [-18.29, -8.809, 17.824], [-16.148, -6.859, 17.798], [-21.227, -14.953, 17.865], [-18.936, -13.033, 17.865], [-16.762, -11.199, 17.914], [-14.257, -9.01, 18.065], [-11.9, -7.206, 17.84], [-22.597, -10.487, 19.935], [-20.309, -8.571, 19.935], [-18.021, -6.655, 19.935], [-15.734, -4.739, 19.935], [-20.881, -12.787, 19.935], [-18.593, -10.87, 19.935], [-16.305, -8.954, 19.935], [-14.018, -7.038, 19.935], [-19.165, -15.086, 19.935], [-16.877, -13.17, 19.935], [-22.025, -6.272, 19.935], [-19.737, -4.356, 19.935], [-24.885, -12.403, 19.935], [-24.599, -10.296, 21.985], [-22.311, -8.38, 21.985], [-20.023, -6.464, 21.985], [-17.735, -4.548, 21.985], [-22.883, -12.595, 21.985], [-20.595, -10.679, 21.985], [-18.307, -8.763, 21.985], [-16.02, -6.847, 21.985], [-21.167, -14.894, 21.985], [-18.879, -12.978, 21.985], [-16.592, -11.062, 21.985], [-14.304, -9.146, 21.985], [-12.016, -7.23, 21.985]]}, "notes_on_the_results": {"warnings": ["The first layer's atoms have moved sideways against one another by 0.5 Å in rms, so that layer has turned or rearranged under the rest of the film, and the results are for that structure. In PET-MAD this placing takes 2.14 J/m² to part, against a median of 2.22 for all 16.", "The ceramic's top, from which the height is taken, is at its highest Ti, and 0.21 Å above the bare face's. Of the atoms in its outer 1 Å, 2 of 6 Ti have risen by 0.11 to 0.21 Å and 1 of 6 Si has sunk by 0.14 Å. The rest have kept their heights within 0.1 Å."]}, "run_times": ["search of a film's placings with PET-MAD (124 atoms): 151 s on 16 vCPUs (AMD EPYC).", "r²SCAN+rVV10 relaxation of a slab, 5 runs (52 to 124 atoms): 55 to 1,139 s each on 16 vCPUs (AMD EPYC)."]}